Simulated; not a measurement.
{"formula": "NaPb2InCl6", "space_group": "R3", "property": "refractive index and optical absorption", "method": {"name": "r²SCAN with spin–orbit coupling, by independent particles, with the shift that would give HSE06's gap without the coupling, and without excitons, local fields or phonons", "program": "dft", "known_error": "In our tests it missed 15 measured gaps of compounds of Tl, Pb or Bi by 0.4 eV on average, mostly too low, and eight refractive indices were 4% too high."}, "notes": ["Each transition is smeared by 0.1 eV, which limits how well an onset is placed.", "If this is a halide perovskite, its gap with the coupling is far too narrow: in our tests by 0.5 eV with germanium, and in static cubic cells by 1.1 to 2.1 with tin and 1.5 with lead.", "The remaining notes are on the crystal's structure and ground state.", "Without spin–orbit coupling, the gap in r²SCAN+rVV10 of a halide of Tl or Pb is typically about 10% too narrow.", "With spin–orbit coupling a gap in r²SCAN+rVV10 is usually too narrow, so it needn't be nearer the real one than the gap without."], "caution": "The crystal's structure or ground state is in some doubt; see the notes after the results.", "values": {"refractive_index_at_long_wavelengths": 2.05, "electronic_permittivity": 4.21, "refractive_index_at_589_nm": 2.16, "refractive_index_at_589_nm_by_polarisation": {"across c": 2.15, "along c": 2.17}, "birefringence_at_long_wavelengths": 0.01, "birefringence_at_589_nm": 0.012, "abbe_number": 11, "onset_of_direct_absorption_at_1_per_μm_eV": 2.99, "onset_above_band_gap_eV": 0.15, "onset_of_direct_absorption_at_10_per_μm_eV": 3.85, "direct_absorption_at_589_nm_per_μm": 0, "efficiency_of_an_ideal_solar_cell_0.5_μm_thick_by_direct_absorption_percent": 4.4}, "structure": {"cell": {"a": 7.657, "c": 17.155}, "sites": [["Na", "3a", 0, 0, 0], ["Pb", "3a", 0, 0, 0.2262], ["Pb", "3a", 0, 0, 0.7105], ["In", "3a", 0, 0, 0.4714], ["Cl", "9b", 0.0375, 0.3954, 0.2703], ["Cl", "9b", 0.0867, 0.7054, 0.7821]], "relaxed_in": "r²SCAN+rVV10", "starting_structure": "a calculated one from the Alexandria database"}, "ground_state": {"method": "r²SCAN+rVV10", "program": "dft", "energy_above_hull_meV_per_atom": 70, "magnetic_order": "none"}, "notes_on_the_results": {"notes": ["Every transition is moved up by 0.49 eV, which without the coupling would make the least direct gap 3.46 eV, as in HSE06. The coupling narrows r²SCAN's least direct gap by 0.47 eV, to 2.51 eV, which the shift makes 2.99 eV. It narrows r²SCAN's band gap by 0.57 eV, and the same change turns the 3.42 eV in HSE06 into 2.85 eV.", "All polarisations reach 1 per μm together, at 2.99 eV.", "Up to 10 eV, the mean ε₂, smoothed by 0.1 eV, has peaks of 0.96 at 3.2 eV and 5.7 at 6.2 eV.", "Sunlight (AM1.5G) offers 2.8 mA/cm² above the band gap of 2.85 eV, of which a film 500 nm thick on a mirror, with no reflection at its front, absorbs 1.9 by direct transitions. With only the radiative loss of a perfect absorber with that gap, a film's efficiency would be 4.4%.", "Without the coupling, by the same functional and shift, absorption would reach 1 per μm at 3.46 eV, which is 0.04 eV above its band gap of 3.42 eV; the spread between polarisations would be 0.08 eV; the index at 589 nm would be 2.10; the Abbe number would be 15.6; a film's efficiency would be 1.4%.", "The remaining notes are on the crystal's structure and ground state.", "The crystal's relaxation moved far from the starting structure."]}, "run_times": {"this_property": ["r²SCAN single point, 2 runs (10 atoms): 8 s (50 k-points) and 14 s (5×5×5 k-mesh) on 4 vCPUs (Intel Xeon).", "r²SCAN single point with band energies, 2 runs (10 atoms, 50 k-points): 12 s (bands at 19 k-points) and 20 s (bands at 42 k-points) on 4 vCPUs (Intel Xeon).", "HSE06 single point with band energies (10 atoms, 50 k-points, bands at 3 k-points): 28 s on 16 vCPUs (Intel Xeon).", "r²SCAN+SOC single point with band energies (10 atoms, 50 k-points, with a search for the band edges over many further k-points): 8 s on 16 vCPUs (AMD EPYC).", "r²SCAN+SOC single point with independent-particle optics (10 atoms, 4×4×4 k-mesh, 12×12×12 k-mesh for the optics, 196 bands): 4.2 min on 16 vCPUs (Intel Xeon).", "r²SCAN single point with independent-particle optics (10 atoms, 4×4×4 k-mesh, 12×12×12 k-mesh for the optics, 98 bands): 41 s on 16 vCPUs (Intel Xeon).", "r²SCAN single point with independent-particle optics (10 atoms, 4×4×4 k-mesh, 98 bands, k·p interpolation between the k-points): 49 s on 4 vCPUs (Intel Xeon).", "Together these used 94 vCPU-minutes."]}}